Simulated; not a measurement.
{"formula": "Ca6FeN5", "space_group": "P6_3/mcm", "property": "band gap and magnetic moments under pressure", "method": {"name": "r²SCAN, from cells of slightly less and more volume with the shape and atoms relaxed, at 0 K", "program": "dft", "known_error": "In our tests of r²SCAN on nine mostly stiff crystals without moments, the gap's dE/d ln V was on average 1.0 eV from the measured one and its dE/dP 7 meV per GPa, though a soft crystal's error per GPa can be many times that, and those tests say nothing of a magnet's slopes."}, "notes": ["The remaining notes are on the crystal's structure and ground state.", "r²SCAN can choose the wrong magnetic order, or give one to a crystal that really has none."], "caution": "Some of these results are doubtful; see the notes after them.", "values": {"gap_slope_with_pressure_meV_per_GPa": -4.0, "gap_slope_with_log_volume_eV": 0.33, "least_direct_gap_slope_with_log_volume_eV": null, "log_moment_slope_with_log_volume": 0.17, "hydrostatic_bulk_modulus_GPa": 82.9}, "structure": {"cell": {"a": 6.211, "c": 12.182}, "sites": [["Ca", "12k", 0.3994, 0, 0.1207], ["Fe", "2a", 0, 0, 0.25], ["N", "4d", "1/3", "2/3", 0], ["N", "6g", 0.7122, 0, 0.25]], "relaxed_in": "r²SCAN", "starting_structure": "a calculated one from the Materials Project"}, "ground_state": {"method": "r²SCAN", "program": "dft", "energy_above_hull_meV_per_atom": 0, "band_gap_eV": 0.41, "magnetic_order": "antiferromagnetic"}, "notes_on_the_results": {"notes": ["With 2% less and more volume (steps of 0.02 in ln V), and the shape and atoms relaxed, in the same magnetic order, the pressure changes by +1.73 and −1.59 GPa, which is a bulk modulus of 82.9 GPa. Each 1% of volume changes a by 0.33% and c by 0.35%.", "The r²SCAN gap changes by −7 meV when squeezed and by +7 meV when stretched, so dE/d ln V is 0.33 eV and dE/dP is −4.0 meV per GPa.", "The least direct gap is given no slope, since the cell folds the bands of a smaller one.", "The integral of the spin density's size, which is 0.29 μB per atom, changes by −0.34% when squeezed and by +0.34% when stretched, so d ln m/d ln V is 0.17.", "A slope of under 1 eV in the volume is within the method's error, so even its sign is unsure.", "The remaining notes are on the crystal's structure and ground state.", "A distortion to a lower symmetry shifts atoms by up to 0.10 Å, which is averaged out in the structure that is given.", "Without a U, the gap in r²SCAN of a compound with moments on an open d shell can be several times too narrow."]}, "run_times": {"this_property": ["r²SCAN relaxation in a fixed cell, 7 runs (96 atoms, 30 k-points, spin-polarised): from 8.6 min (4 steps) to 16 min (7 steps) on 16 vCPUs (AMD EPYC), summing to 87 min.", "r²SCAN single point, 3 runs (48 atoms, 54 k-points, spin-polarised): 74 to 90 s each on 16 vCPUs (AMD EPYC), summing to 4.0 min.", "r²SCAN single point with band energies, 3 runs (48 atoms, 54 k-points, spin-polarised): from 98 s (bands at 28 k-points) to 1.9 min (bands at 27 k-points) on 16 vCPUs (AMD EPYC), summing to 5.3 min.", "Together these used 26 vCPU-hours."]}}